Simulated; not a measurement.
{"material": "amorphous SiO₂/largely crystalline HfO₂ with an oxide layer of 50% W and 50% Yb, at 10.9×10¹⁴ cations/cm²", "family": "thinner and thicker dipole layers between amorphous silica and largely crystalline hafnia", "design": {"dopant": "Yb", "codopant": "W", "share": 50, "cations": 12}, "added_cations_1e14_per_cm2": {"W": 5.44, "Yb": 5.44}, "method": "Learned potentials made this structure. NEP89 quenched the two films, and PET-MAD relaxed them, and then, with every mass set to 25 u, melted the middle of the stack at 5000 K, held it at 3200 K for 4.5 ps, cooled it to 1400 K in 9 ps and then to 100 K, and relaxed it. r²SCAN in VASP at 420 eV (PAW, Γ point, dipole correction) then relaxed it for up to 12 steps, towards 0.12 eV/Å. Atoms tagged 0 stayed where the potentials put them, and those tagged 2 moved as one body. A threshold shift is the vacuum step of a blank, which is the same stack with a layer of HfO₂, less this stack's. The learned potential is poor for open 4f shells, so it melted Lu in place of Yb, and only the DFT relaxation tells the two apart. There Yb is trivalent, with its 4f electrons held in the core, so their levels are left out of the gap. Our DFT code has no PAW file of Eu, Gd or Yb with 4f in the core, so VASP calculated these cells. The undoped ones are our DFT code's. The blank's layer has as many cations as this one. What HSE06 adds to the blank is taken from a blank with eight. No cell was tested for whether bonds still join the silica to the hafnia.", "check_against_measurements": "At this dose the method failed its check. With La, Al and Y, mean shifts from the blank were 0.37 V off, where predicting no shift gives 0.29, though the three came out in the measured order. From the stack with no layer, which wasn't the check's zero, they were 0.20 V off. The measured values were interpolated or scaled from other doses, and the other elements and quantities are unchecked at this one. No measured shift was compared for W. No measured shift was compared for Yb.", "limits": "There is no silicon channel, gate metal or fixed charge, and the layer was put at the interface by hand. The potentials have no explicit long-range electrostatics. PET-MAD's energies favour large dipoles more than r²SCAN's do, so it probably exaggerates differences between layers. The slab's free faces can set its gap. The melt's height is fixed by an assumed volume for each oxide, which the added thickness mostly repeats.", "note": "This is one small glass. Its step scatters from glass to glass by 0.6 to 1.2 V, depending on the layer, so only the mean of many is a prediction. A state's shares are of its weight inside VASP's PAW spheres, and another division would give other shares.", "zero_of_the_shifts": "The blank only adds HfO₂ to HfO₂, which should shift nothing, yet its vacuum step lies 0.41 ± 0.05 V from that of the stack with no layer, for an unknown cause. So the zero of these shifts is unsure by about that much, and those from the blank were mostly more negative than the measured ones. This layer's mean shift is negative from the blank and positive from the stack with no layer, so the calculation doesn't show which way it moves a threshold.", "threshold_shift_of_all_cells_V": {"mean": -0.281, "standard_error": 0.092, "cells": 128, "mean_from_the_stack_with_no_layer": 0.129}, "r2SCAN": {"vacuum_step_hafnia_less_silica_eV": -1.397, "slab_gap_eV": 2.12, "highest_filled_state_shares": {"O": 0.87, "Si": 0.0, "Hf": 0.0, "Yb": 0.13, "W": 0.0}, "lowest_empty_state_shares": {"O": 0.2, "Si": 0.0, "Hf": 0.06, "Yb": 0.02, "W": 0.72}, "threshold_shift_V": -0.396, "largest_force_left_eV_per_angstrom": 0.46, "dopants": {"W": {"effective_coordination_number": 4.58, "oxygen_bond_angstrom": 1.845, "share_of_its_oxygens_on_Si": 0.07, "share_of_its_oxygens_on_Hf": 0.52}, "Yb": {"effective_coordination_number": 4.95, "oxygen_bond_angstrom": 2.186, "share_of_its_oxygens_on_Si": 0.43, "share_of_its_oxygens_on_Hf": 0.27}}, "Si_O_Si_bridges": 43, "oxygens_on_one_Si": 11, "O_O_bonds": 0}, "structure_from_the_learned_potentials": {"cell_angstrom": [10.5, 10.5, 32.0], "elements": "O O O O O O Si Si Si O O O Si O Si Si Si Si O O O O O Si O O O Si O O Si O O O Si O O O Si O O Si O O O O O Si Si O Si O O O O O Si O O Si O Si O Si Si Si O O Si O O O O Hf Hf O Hf Hf O O Hf O O O Hf O O O O O O O Hf O Hf O O O O O Hf Hf O O O Hf Hf Hf O Hf O Hf O O O Hf O Hf O O O O O Hf O O O O O Hf O O Hf O Hf O O O Hf O O Hf Hf O O O O Yb O W Yb O O O O O O Yb W W O Yb W O O O O O O O O O O O W O Yb O O O Yb O W", "tags": "110011000000110100011000011101011011011011000001000010111000010101010111122221121222212121222121212221222112111121121212212111122212111111112212111111111111111111111111111111111111111", "positions_angstrom": [[10.387, 5.748, 12.877], [3.382, 5.302, 10.808], [2.245, 6.961, 6.168], [9.739, 0.756, 5.381], [1.006, 1.347, 11.471], [7.364, 10.056, 10.147], [4.377, 3.445, 6.949], [8.325, 4.834, 6.729], [2.793, 5.748, 7.096], [3.972, 4.904, 6.317], [1.731, 2.239, 9.019], [9.006, 8.667, 5.709], [4.185, 9.909, 14.155], [2.525, 9.909, 11.469], [6.05, 4.673, 8.957], [0.841, 10.098, 11.513], [5.438, 9.182, 6.785], [8.047, 7.608, 6.506], [8.058, 1.578, 7.152], [2.364, 3.634, 12.74], [4.007, 7.913, 10.551], [2.16, 9.079, 7.918], [0.265, 2.458, 6.958], [9.608, 6.411, 8.74], [4.755, 3.789, 8.509], [7.101, 3.813, 9.843], [8.962, 7.714, 13.961], [7.942, 0.205, 11.525], [3.973, 8.956, 6.11], [8.802, 4.008, 11.782], [6.451, 1.424, 7.029], [9.56, 2.362, 9.853], [3.298, 6.078, 13.246], [10.213, 9.863, 7.588], [10.06, 5.0, 11.474], [0.7, 4.031, 10.817], [1.187, 9.284, 5.51], [5.608, 6.044, 9.64], [3.51, 4.729, 12.375], [9.506, 5.06, 7.842], [9.568, 6.052, 10.32], [9.585, 6.289, 14.259], [5.422, 9.258, 8.428], [1.712, 4.614, 7.568], [3.032, 2.526, 6.835], [6.487, 8.022, 6.379], [5.645, 2.652, 6.317], [4.03, 6.443, 9.883], [9.346, 2.083, 6.291], [3.34, 6.514, 8.408], [2.411, 8.58, 6.382], [6.914, 4.845, 7.576], [4.602, 9.018, 12.851], [8.411, 7.38, 8.115], [0.517, 9.491, 10.027], [7.297, 10.468, 12.98], [0.68, 2.467, 10.308], [0.404, 7.352, 8.511], [8.251, 6.157, 5.792], [1.647, 2.975, 7.59], [6.047, 0.08, 6.226], [3.976, 9.302, 11.359], [5.942, 1.275, 8.562], [8.27, 3.036, 10.602], [10.173, 9.781, 5.967], [5.929, 10.399, 9.443], [8.738, 3.546, 5.808], [4.901, 10.495, 10.693], [0.667, 8.96, 8.532], [4.909, 3.849, 12.486], [9.499, 10.433, 11.777], [4.076, 0.954, 13.591], [5.528, 1.778, 22.624], [2.04, 4.48, 25.087], [9.037, 4.474, 25.093], [0.288, 0.338, 24.795], [0.293, 7.063, 26.188], [5.961, 5.654, 21.352], [5.379, 9.642, 22.836], [7.291, 5.589, 24.808], [5.446, 0.277, 21.209], [7.291, 0.34, 24.802], [5.542, 5.92, 26.619], [0.272, 3.06, 24.604], [3.789, 1.81, 26.188], [1.91, 9.57, 23.034], [2.038, 0.67, 26.605], [0.462, 10.433, 20.936], [5.537, 3.108, 26.572], [8.396, 8.605, 18.454], [2.048, 8.363, 26.551], [3.807, 8.312, 24.6], [0.284, 1.812, 26.187], [7.436, 7.216, 21.055], [3.798, 7.065, 26.187], [8.106, 9.821, 15.789], [9.044, 8.361, 26.565], [4.133, 1.813, 20.577], [2.044, 5.924, 26.611], [2.031, 3.11, 26.554], [5.543, 9.725, 25.083], [0.058, 1.07, 22.698], [9.04, 0.665, 26.613], [3.792, 0.34, 24.793], [5.548, 8.362, 26.563], [0.634, 3.668, 18.607], [2.255, 0.777, 20.279], [5.543, 4.474, 25.096], [1.961, 1.805, 22.124], [3.746, 3.03, 22.449], [2.151, 4.343, 23.042], [7.141, 2.956, 22.248], [5.534, 0.665, 26.611], [6.24, 9.249, 19.99], [9.172, 0.477, 18.647], [7.287, 1.811, 26.195], [0.2, 2.187, 17.248], [9.039, 9.724, 25.086], [2.13, 2.581, 19.287], [9.046, 5.918, 26.617], [3.797, 3.061, 24.607], [0.123, 9.565, 16.68], [3.795, 5.587, 24.803], [10.355, 9.229, 18.852], [4.673, 6.863, 22.169], [5.497, 4.301, 22.94], [2.875, 9.288, 14.771], [9.03, 3.108, 26.571], [7.285, 3.058, 24.61], [2.041, 9.729, 25.08], [9.458, 9.836, 22.956], [0.289, 5.586, 24.802], [3.713, 8.502, 22.483], [6.19, 8.118, 17.384], [9.182, 6.038, 20.764], [7.942, 4.855, 21.899], [5.356, 9.989, 15.349], [5.604, 6.49, 19.405], [1.786, 5.567, 21.564], [10.439, 6.379, 22.357], [0.287, 8.311, 24.602], [7.295, 7.065, 26.194], [0.308, 8.427, 22.335], [7.297, 8.31, 24.605], [7.138, 1.456, 20.483], [3.645, 9.845, 20.838], [0.354, 0.983, 14.765], [4.199, 3.53, 19.259], [3.49, 4.549, 20.976], [1.354, 6.241, 16.984], [8.082, 4.977, 16.99], [2.119, 7.502, 21.574], [0.453, 6.576, 15.234], [6.622, 0.496, 17.869], [7.669, 2.907, 17.573], [7.473, 1.82, 11.354], [0.422, 5.001, 20.185], [2.067, 7.531, 13.986], [8.107, 1.832, 18.949], [6.603, 9.717, 16.645], [5.898, 4.903, 16.47], [9.321, 9.724, 13.896], [6.954, 7.746, 19.292], [9.005, 2.18, 22.441], [10.018, 7.986, 20.456], [4.812, 2.516, 17.475], [2.59, 1.106, 16.139], [10.323, 4.989, 17.25], [1.473, 0.025, 18.528], [3.554, 3.494, 15.188], [2.745, 6.83, 16.095], [0.71, 9.164, 12.895], [9.352, 2.956, 19.594], [8.637, 5.279, 15.03], [0.922, 0.702, 16.503], [6.04, 3.811, 20.438], [2.259, 2.039, 13.939], [8.218, 6.071, 18.902], [2.245, 4.926, 17.97], [0.911, 7.504, 18.139], [5.799, 2.047, 12.862], [6.264, 2.474, 14.892], [5.138, 3.374, 15.958]]}, "structure_after_r2SCAN": {"cell_angstrom": [10.5, 10.5, 32.0], "elements": "O O O O O O Si Si Si O O O Si O Si Si Si Si O O O O O Si O O O Si O O Si O O O Si O O O Si O O Si O O O O O Si Si O Si O O O O O Si O O Si O Si O Si Si Si O O Si O O O O Hf Hf O Hf Hf O O Hf O O O Hf O O O O O O O Hf O Hf O O O O O Hf Hf O O O Hf Hf Hf O Hf O Hf O O O Hf O Hf O O O O O Hf O O O O O Hf O O Hf O Hf O O O Hf O O Hf Hf O O O O Yb O W Yb O O O O O O Yb W W O Yb W O O O O O O O O O O O W O Yb O O O Yb O W", "tags": "110011000000110100011000011101011011011011000001000010111000010101010111122221121222212121222121212221222112111121121212212111122212111111112212111111111111111111111111111111111111111", "positions_angstrom": [[10.369, 5.809, 12.783], [3.361, 5.332, 10.781], [2.245, 6.961, 6.168], [9.739, 0.756, 5.381], [0.983, 1.385, 11.467], [7.376, 10.045, 10.093], [4.377, 3.445, 6.949], [8.325, 4.834, 6.729], [2.793, 5.748, 7.096], [3.972, 4.904, 6.317], [1.731, 2.239, 9.019], [9.006, 8.667, 5.709], [4.017, 9.955, 14.148], [2.478, 9.957, 11.41], [6.05, 4.673, 8.957], [0.78, 10.114, 11.485], [5.438, 9.182, 6.785], [8.047, 7.608, 6.506], [8.058, 1.578, 7.152], [2.26, 3.667, 12.591], [3.99, 7.941, 10.529], [2.16, 9.079, 7.918], [0.265, 2.458, 6.958], [9.608, 6.411, 8.74], [4.755, 3.789, 8.509], [7.109, 3.834, 9.845], [8.775, 7.773, 13.739], [7.932, 0.212, 11.467], [3.973, 8.956, 6.11], [8.829, 3.978, 11.772], [6.451, 1.424, 7.029], [9.555, 2.358, 9.819], [3.212, 6.078, 13.223], [10.213, 9.863, 7.588], [10.04, 5.01, 11.414], [0.668, 4.08, 10.698], [1.187, 9.284, 5.51], [5.606, 6.049, 9.636], [3.446, 4.743, 12.334], [9.506, 5.06, 7.842], [9.502, 6.07, 10.306], [9.43, 6.371, 14.051], [5.422, 9.258, 8.428], [1.712, 4.614, 7.568], [3.032, 2.526, 6.835], [6.487, 8.022, 6.379], [5.645, 2.652, 6.317], [4.035, 6.464, 9.872], [9.346, 2.083, 6.291], [3.34, 6.514, 8.408], [2.411, 8.58, 6.382], [6.914, 4.845, 7.576], [4.441, 9.006, 12.875], [8.411, 7.38, 8.115], [0.476, 9.501, 10.01], [7.236, 10.474, 12.89], [0.669, 2.492, 10.278], [0.404, 7.352, 8.511], [8.251, 6.157, 5.792], [1.647, 2.975, 7.59], [6.047, 0.08, 6.226], [3.922, 9.317, 11.35], [5.942, 1.275, 8.562], [8.272, 3.034, 10.58], [10.173, 9.781, 5.967], [5.926, 10.396, 9.437], [8.738, 3.546, 5.808], [4.916, 10.495, 10.718], [0.667, 8.96, 8.532], [4.831, 3.84, 12.464], [9.489, 10.49, 11.748], [3.932, 0.969, 13.504], [4.994, 1.932, 22.28], [1.494, 4.632, 24.702], [8.491, 4.625, 24.709], [-0.258, 0.49, 24.411], [-0.253, 7.215, 25.804], [5.41, 5.783, 21.061], [4.835, 9.79, 22.476], [6.745, 5.74, 24.424], [4.957, 0.424, 20.866], [6.745, 0.491, 24.418], [4.996, 6.071, 26.235], [-0.274, 3.212, 24.22], [3.243, 1.962, 25.804], [1.389, 9.74, 22.666], [1.492, 0.822, 26.221], [-0.024, 10.578, 20.617], [4.991, 3.26, 26.188], [7.826, 8.9, 17.925], [1.502, 8.515, 26.167], [3.261, 8.464, 24.215], [-0.262, 1.963, 25.803], [6.882, 7.259, 20.773], [3.252, 7.217, 25.803], [7.827, 10.094, 15.538], [8.498, 8.512, 26.181], [3.623, 1.958, 20.256], [1.498, 6.075, 26.227], [1.486, 3.262, 26.17], [4.997, 9.877, 24.699], [-0.464, 1.235, 22.361], [8.494, 0.817, 26.228], [3.246, 0.491, 24.409], [5.002, 8.513, 26.178], [0.13, 3.798, 18.385], [1.774, 0.902, 19.998], [4.997, 4.626, 24.711], [1.458, 1.947, 21.81], [3.208, 3.169, 22.095], [1.601, 4.516, 22.674], [6.621, 3.09, 21.926], [4.988, 0.817, 26.226], [5.838, 9.372, 19.715], [8.788, 0.678, 18.408], [6.741, 1.963, 25.811], [-0.196, 2.36, 16.956], [8.493, 9.876, 24.702], [1.603, 2.679, 19.021], [8.5, 6.07, 26.232], [3.251, 3.212, 24.222], [-0.284, 9.695, 16.355], [3.249, 5.739, 24.419], [9.84, 9.374, 18.495], [4.034, 6.978, 21.788], [4.956, 4.446, 22.595], [2.667, 9.389, 14.731], [8.484, 3.26, 26.186], [6.739, 3.21, 24.226], [1.495, 9.881, 24.695], [8.927, 10.014, 22.597], [-0.257, 5.738, 24.418], [3.169, 8.664, 22.11], [5.69, 8.148, 17.143], [8.665, 6.184, 20.52], [7.449, 4.95, 21.601], [5.156, 10.038, 15.326], [5.034, 6.642, 19.119], [1.323, 5.77, 21.215], [9.916, 6.606, 22.008], [-0.259, 8.462, 24.218], [6.749, 7.217, 25.81], [-0.228, 8.633, 21.946], [6.751, 8.461, 24.22], [6.653, 1.635, 20.211], [3.179, 9.983, 20.469], [0.144, 1.083, 14.536], [3.632, 3.683, 18.915], [2.964, 4.694, 20.651], [1.03, 6.39, 16.852], [7.721, 5.186, 16.644], [1.553, 7.724, 21.176], [0.234, 6.712, 15.092], [6.286, 0.719, 17.682], [7.342, 3.156, 17.298], [7.451, 1.817, 11.286], [-0.077, 5.18, 19.92], [1.983, 7.581, 13.912], [7.645, 2.006, 18.668], [6.478, 9.792, 16.595], [5.625, 5.061, 16.026], [9.255, 9.788, 13.885], [6.424, 7.812, 18.959], [8.474, 2.314, 22.144], [9.358, 8.196, 20.099], [4.58, 2.722, 17.279], [2.291, 1.294, 15.995], [9.942, 5.18, 17.063], [1.008, 0.134, 18.237], [3.307, 3.539, 14.979], [2.499, 6.942, 16.054], [0.656, 9.156, 12.84], [8.912, 3.121, 19.377], [8.448, 5.344, 14.751], [0.616, 0.854, 16.326], [5.507, 4.008, 20.088], [2.074, 2.032, 13.717], [7.749, 6.341, 18.575], [1.851, 5.014, 17.848], [0.528, 7.681, 17.981], [5.672, 1.975, 12.699], [6.074, 2.42, 14.728], [4.926, 3.444, 15.677]]}, "run_times": ["melt and quench of 2 cells with the learned potential PET-MAD, 64 runs (183 atoms): 2,363 to 5,221 s each on 4 vCPUs (AMD EPYC, Intel Xeon).", "r²SCAN relaxation in VASP, 128 runs (183 atoms): 1,918 to 6,652 s each on 16 vCPUs (AMD EPYC, Intel Xeon).", "HSE06 single point in VASP, 4 runs (183 atoms): 1,917 to 3,871 s each on 16 vCPUs (AMD EPYC)."]}